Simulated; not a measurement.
{"material": "amorphous C₅₈Si₁₆N₁₄H₁₂ at 2.920 g/cm³", "family": "covalent amorphous films", "design": {"base": "C", "second": "H", "second_percent": 12, "third": "N", "third_percent": 14, "fourth": "Si", "fourth_percent": 16, "packing": 98}, "nominal_atomic_percent": {"C": 58.0, "H": 12.0, "N": 14.0, "Si": 16.0}, "method": "Learned potentials (NEPs) cooled 6 melts of about 108 atoms (starting temperature 4000 K) at 35 K/ps, at the design's density. Of several coolings of each, the amorphous one of lowest energy was annealed by the learned potential PET-MAD. The amorphous ones were 5 from NEP89. r²SCAN+rVV10 then relaxed each glass's atoms at 0 K. Springs hindered gas molecules from forming while it was hot, and where there is Si they also hinder any O from bonding to C or H. The density is an input. So fast a quench leaves far more dangling bonds than a real film has, and the composition may really crystallise or unmix. VASP then calculated the cells in r²SCAN+rVV10 at one k-point, without spin. A learned potential proposes how the ions follow a strain or a field, and directions in which it slides are pinned. That can leave one cell's modulus a fifth too high. The moduli are Voigt's averages, an upper bound. Neighbours are counted within 0.4 Å of the sum of their covalent radii but not across four-membered rings, and their means are over the atoms other than hydrogen. The mean bond length averages each kind of bond's median, and leaves out bonds to hydrogen. The formation energy is from the elements' crystals and molecules, with no correction. The electrons' responses are plain r²SCAN's. The spectrum is of independent electrons on a finer mesh, with the empty bands raised by HSE06's shift. The index is at 633 nm, from ε∞ in a finite field, with that spectrum's dispersion.", "check_against_measurements": {"summary": "Against measurements on deposited films, at their measured densities, this method's mean error, and its root-mean-square error in a change, were: Young's modulus 15% high and 31% (9 cases, and 4 with no value); index 31% high and 76% (10 cases, and 7 with no value); dielectric constant κ 4% low and 23% (13 cases, and 1 with no value). Over amorphous materials of all sorts, they were 1% high and 2% for 50 bond lengths, and 1% high and 13% for 53 coordination numbers. The index did no better than predicting no change. No formation energy or thermal conductivity was compared.", "properties": {"Young's modulus": {"bar": "missed, with an error in a change of 31%, against a bar of 22% and 143% for predicting no change", "least_change_taken_as_resolved": "37%"}, "dielectric constant κ": {"bar": "missed, with an error in a change of 23%, against a bar of 15% and 40% for predicting no change", "least_change_taken_as_resolved": "27%"}, "mean bond length": {"bar": "missed, with an error in a change of 2.7% among films, against a bar of 2% and 22% for predicting no change", "least_change_taken_as_resolved": "4%"}, "mean coordination number": {"bar": "missed, with an error in a change of 13% (15% among films), against a bar of 10% and 69% for predicting no change", "least_change_taken_as_resolved": "17%"}}, "failed": {"refractive index": "an error in a change of 76%, against a bar of 3.5% and 18% for predicting no change"}}, "caution": "Some of these results are doubtful; see the notes after them.", "density_g_per_cm3": {"mean": 2.92, "standard_error": 0.0, "cells": 5}, "youngs_modulus_gpa": {"mean": 349.68, "standard_error": 10.005, "cells": 5}, "mean_coordination": {"mean": 3.516, "standard_error": 0.04, "cells": 5}, "mean_bond_length_angstrom": {"mean": 1.616, "standard_error": 0.011, "cells": 5}, "formation_energy_ev_per_atom": {"mean": 0.131, "standard_error": 0.007, "cells": 5}, "pressure_gpa": {"mean": 13.004, "standard_error": 2.518, "cells": 5}, "neighbours": {"C": {"C": {"number": 2.814, "median_distance_angstrom": 1.484}, "H": {"number": 0.16, "median_distance_angstrom": 1.091}, "N": {"number": 0.054, "median_distance_angstrom": 1.422}, "Si": {"number": 0.452, "median_distance_angstrom": 1.877}}, "H": {"C": {"number": 0.769, "median_distance_angstrom": 1.091}, "N": {"number": 0.154, "median_distance_angstrom": 1.013}, "Si": {"number": 0.077, "median_distance_angstrom": 1.458}}, "N": {"C": {"number": 0.227, "median_distance_angstrom": 1.422}, "H": {"number": 0.133, "median_distance_angstrom": 1.013}, "Si": {"number": 2.667, "median_distance_angstrom": 1.73}}, "Si": {"C": {"number": 1.64, "median_distance_angstrom": 1.877}, "H": {"number": 0.058, "median_distance_angstrom": 1.458}, "N": {"number": 2.326, "median_distance_angstrom": 1.73}, "Si": {"number": 0.047, "median_distance_angstrom": 2.559}}}, "notes_on_the_results": {"remarks": ["1 of the 6 melts ended with crystallites or stacked layers, and is left out.", "Cell 1 gave no response to a field. The electrons didn't reach self-consistency.", "Cell 2 gave no response to a field. Its ε∞ was very uneven or far too large, as a level in the gap can make it, and is left out.", "Cell 3 gave no response to a field. Its ε∞ was very uneven or far too large, as a level in the gap can make it, and is left out.", "Cell 4 gave no response to a field. Its gap in r²SCAN is under 0.25 eV, which is too narrow for a finite field.", "HSE06's highest filled and lowest empty levels at Γ, which may be a defect's, lie 0.76, 0.21, 0.60, 0.20 eV apart in the cells. It puts the six levels on each side of the gap 0.60 eV further apart, on average, than r²SCAN does."]}, "run_times": ["melt and quenches on learned NEPs in LAMMPS, and an anneal on PET-MAD-S 1.6, 6 runs (107 to 110 atoms): 4,668 to 5,433 s each on 4 vCPUs (AMD EPYC, Intel Xeon).", "r²SCAN+rVV10 relaxation in VASP, 5 runs (107 to 110 atoms): 325 to 360 s each on 16 vCPUs (AMD EPYC, Intel Xeon).", "r²SCAN response to a field in VASP, with no result, 2 runs: 38 to 3,162 s each on 16 vCPUs (AMD EPYC).", "r²SCAN+rVV10 elastic constants in VASP, 5 runs (107 to 110 atoms): 350 to 865 s each on 16 vCPUs (AMD EPYC, Intel Xeon).", "HSE06 levels in VASP, 4 runs (107 to 110 atoms): 60 to 371 s each on 16 vCPUs (Intel Xeon).", "r²SCAN optical spectrum in VASP, 4 runs (107 to 110 atoms): 185 to 371 s each on 16 vCPUs (AMD EPYC).", "r²SCAN response to a field in VASP, 2 runs (107 to 110 atoms): 920 to 1,318 s each on 16 vCPUs (AMD EPYC).", "r²SCAN+rVV10 force constants in VASP, with no result: 316 s on 16 vCPUs (AMD EPYC).", "r²SCAN+rVV10 force constants in VASP (110 atoms): 596 s on 16 vCPUs (AMD EPYC)."]}